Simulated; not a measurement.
{"formula": "SrMnCuGe2", "space_group": "I-4m2", "property": "magnetic moments under pressure", "method": {"name": "r²SCAN, from cells of slightly less and more volume with the shape and atoms relaxed, at 0 K", "program": "dft", "known_error": "In our tests of r²SCAN on three strongly magnetic metals, the net moment's fall with pressure was within 12% of the measured one in two of them, but three times too small in YFe₂, and in 29 crystals whose d ln m/d ln V was 1 or more, another meta-GGA found no magnetic order in half, and typically differed by a factor of two in the rest."}, "notes": ["The remaining notes are on the crystal's structure and ground state.", "r²SCAN can give a metal moments that are too large, or that the real one lacks, and can choose the wrong order."], "caution": "The crystal's structure or ground state is in some doubt; see the notes after the results.", "values": {"log_moment_slope_with_log_volume": 0.42, "hydrostatic_bulk_modulus_GPa": 72.1}, "structure": {"cell": {"a": 4.269, "c": 10.676}, "sites": [["Sr", "2a", 0, 0, 0], ["Mn", "2c", 0, 0.5, 0.25], ["Cu", "2d", 0, 0.5, 0.75], ["Ge", "4e", 0, 0, 0.376]], "relaxed_in": "r²SCAN", "starting_structure": "a calculated one from the Alexandria database"}, "ground_state": {"method": "r²SCAN", "program": "dft", "energy_above_hull_meV_per_atom": 12, "magnetic_order": "antiferromagnetic", "kind_of_order_is_decided_in_this_method": false}, "notes_on_the_results": {"notes": ["With 2% less and more volume (steps of 0.02 in ln V), and the shape and atoms relaxed, in the same magnetic order, the pressure changes by +1.51 and −1.37 GPa, which is a bulk modulus of 72.1 GPa. Each 1% of volume changes a by 0.32% and c by 0.35%.", "The integral of the spin density's size, which is 0.93 μB per atom, changes by −0.85% when squeezed and by +0.83% when stretched, so d ln m/d ln V is 0.42.", "The remaining notes are on the crystal's structure and ground state.", "The magnetic order is undecided, since the lowest states are too close to rank with confidence."]}, "run_times": {"this_property": ["r²SCAN relaxation in a fixed cell, 5 runs (10 atoms, 432 k-points, spin-polarised): from 12 s (1 step) to 22 s (3 steps) on 16 vCPUs (AMD EPYC), summing to 87 s."]}}